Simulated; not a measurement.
{"formula": "TeSeO4", "space_group": "Cc", "property": "point defect", "of": {"defect": "interstitial H"}, "method": {"name": "HSE06 supercell at one k-point, with the atoms held where r²SCAN left them after a search in PBEsol, and corrected for its size", "program": "VASP 6.6.1, with our DFT code for the band gap and the permittivities, and pydefect 0.10.1 for the correction", "known_error": "This sort of defect wasn't checked systematically, but donors' levels deeper than 0.1 eV were 0.3 eV from measured ones on average, and anion vacancies' 0.5 eV."}, "notes": ["Charges from +1 to −1 were calculated, in a supercell of 60 atoms whose images lie 9.8 Å apart. There, at one mean-value k-point, away from Γ, VASP relaxed eleven defect structures with PBEsol, and then, with r²SCAN, the best at each charge that the defect held. A relaxation stops, often at its first step in the second functional, once it is predicted to gain under 4 meV more in the first or 8 meV in the second, and that gain is counted. One that runs out of steps may have up to 50 meV left. The size correction (after Kumagai and Oba) uses a static permittivity taken as 7 to 165 by axis. In our DFT code's perturbation theory with r²SCAN a polar vibration is too near zero in frequency to fix the permittivity, and that vibration is taken as real and very soft.", "Only its likeliest places were calculated, so a lower one may have been missed. Only the nearest neighbours are listed, so longer bonds may be left out.", "The remaining notes are on the crystal's structure and ground state.", "The gap in r²SCAN is typically 20 to 30% too narrow, by our tests.", "With spin–orbit coupling a gap in r²SCAN is usually too narrow, so it needn't be nearer the real one than the gap without."], "caution": "Some of these results are doubtful; see the notes after them.", "structure": {"cell": {"a": 8.078, "b": 12.558, "c": 4.462, "beta": 123.4}, "sites": [["Te", "4a", 0, 0.1107, 0], ["Se", "4a", 0.0014, 0.3777, 0.2583], ["O", "4a", 0.1881, 0.3902, 0.1809], ["O", "4a", 0.3146, 0.1068, 0.3123], ["O", "4a", 0.498, 0.4528, 0.885], ["O", "4a", 0.4988, 0.2544, 0.8238]], "relaxed_in": "r²SCAN", "starting_structure": "a measured one from the Crystallography Open Database"}, "values": {"host_band_gap_eV": 4.19, "stable_charges": [1, -1], "transition_levels": [{"charges": "+1/-1", "above_valence_band_eV": 2.78, "below_conduction_band_eV": 1.41}]}, "ground_state": {"method": "r²SCAN", "program": "our DFT code", "energy_above_hull_meV_per_atom": 0, "magnetic_order": "none"}, "notes_on_the_results": {"notes": ["VASP then ran HSE06 on four of the defect's structures and on the perfect cell, with the atoms held. Those are the states that were stable in r²SCAN or might become so, and the hybrid hasn't tested any other charge. The valence-band top is the perfect cell's highest level, moved by r²SCAN's step from its k-point to the true top, and the gap of 4.2 eV is HSE06's by our DFT code. These values leave out spin–orbit coupling, which narrows the ground state's gap by 0.13 eV.", "As the Fermi level rises through the gap, the defect's charge goes from +1 to −1. (+1/−1) lies 2.78 eV above the valence-band top and 1.41 eV below the conduction-band bottom. It takes more than one electron at once (negative U), and there the charge 0 lies 0.30 eV higher.", "Counting from the valence-band top, the study from r²SCAN's energies, in the same gap, has (+1/−1) at 2.64 eV.", "At a charge of +1, it has 1 O at 1.06 Å. At a charge of −1, it has 1 O at 0.98 Å, and one Se atom has moved 1.0 Å away from it.", "In r²SCAN the lowest state at a charge of −1 came from the proton's own structure, and lies 0.65 eV below the best from the other starting structures. From +1 to that state the H stays bonded to O, and one Se–O bond lengthens from 1.78 to 2.95 Å.", "HSE06 often makes so wide a gap too narrow, by a few tenths of an eV or, in the widest, by over 2 eV, so levels may lie further from one edge or both than is given, and one just inside the true gap may be missed.", "The remaining notes are on the crystal's structure and ground state.", "The crystal's structure is within 0.1 Å of space group Ima2.", "The crystal's relaxation began in space group P1 with 12 atoms in the primitive cell, and ended within 0.03 Å of the higher symmetry of space group Cc."]}, "run_times": {"this_property": ["Our DFT code, r²SCAN single point (12 atoms, 45 k-points): 9 s on 4 vCPUs (AMD EPYC).", "Our DFT code, r²SCAN single point (12 atoms, 210 k-points): 10 s on 16 vCPUs (AMD EPYC).", "Our DFT code, HSE06 single point with band energies (12 atoms, 45 k-points, bands at 6 k-points): 77 s on 16 vCPUs (AMD EPYC).", "Our DFT code, r²SCAN single point with band energies (12 atoms, 112 k-points, bands at 4 k-points): 23 s on 4 vCPUs (AMD EPYC).", "Our DFT code, r²SCAN DFPT Γ-point phonons, permittivity and Born charges with their ground state (12 atoms, 45 k-points, 256-point k-mesh for the density and further k-points of its own for the field's response): 62 s on 16 vCPUs (AMD EPYC).", "Our DFT code, r²SCAN DFPT Γ-point phonons with their ground state (12 atoms, 200 k-points): 77 s on 16 vCPUs (AMD EPYC).", "pydefect, finite-size charge corrections, 15 runs: 2 to 4 s each on 4 vCPUs (AMD EPYC), summing to 47 s.", "Its runs, timed or not, include those on the perfect crystal, and the semilocal search for the defect's structures."]}}